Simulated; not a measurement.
{"formula": "Ba3CdTa2O9", "space_group": "P-3m1", "property": "point defect", "of": {"defect": "Cd on Ba's site", "site": ["Ba", "1a", 0, 0, 0]}, "method": {"name": "HSE06 supercell at one k-point, with the atoms held where r²SCAN left them after a search in PBEsol, and corrected for its size", "program": "VASP 6.6.1, with our DFT code for the band gap and the permittivities, and pydefect 0.10.1 for the correction"}, "notes": ["An electron that might trap itself beside it wasn't sought. This Cd has no valence electron left to give once the defect's charge is 0, so at +2 the further holes are on the host's atoms. Only the nearest neighbours are listed, so longer bonds may be left out.", "The remaining notes are on the crystal's structure and ground state.", "In a wide-gap oxide of Ti, V, Nb, Ta, Mo or W, the gap in r²SCAN is typically 0 to 15% below the measured edge of absorption, by our tests.", "With spin–orbit coupling a gap in r²SCAN is usually too narrow, so it needn't be nearer the real one than the gap without."], "caution": "Some of these results are doubtful; see the notes after them.", "structure": {"cell": {"a": 5.885, "c": 7.273}, "sites": [["Ba", "1a", 0, 0, 0], ["Ba", "2d", "1/3", "2/3", 0.3369], ["Cd", "1b", 0, 0, 0.5], ["Ta", "2d", "1/3", "2/3", 0.832], ["O", "3e", 0.5, 0, 0], ["O", "6i", 0.1767, 0.8233, 0.6864]], "relaxed_in": "r²SCAN", "starting_structure": "a calculated one from the Materials Project"}, "values": {"host_band_gap_eV": 5.09, "stable_charges": [2, 0, -1, -2], "transition_levels": [{"charges": "+2/0", "above_valence_band_eV": 0.95, "below_conduction_band_eV": 4.14}, {"charges": "0/-1", "above_valence_band_eV": 3.96, "below_conduction_band_eV": 1.14}, {"charges": "-1/-2", "above_valence_band_eV": 4.0, "below_conduction_band_eV": 1.09}]}, "ground_state": {"method": "r²SCAN", "program": "our DFT code", "energy_above_hull_meV_per_atom": 0, "magnetic_order": "none"}, "notes_on_the_results": {"notes": ["Charges from +2 to −2 were calculated, in a supercell of 90 atoms whose images lie 10.2 Å apart. There, at one mean-value k-point, away from Γ, VASP relaxed 19 defect structures with PBEsol, and then, with r²SCAN, the best at each charge that the defect held. A relaxation stops, often at its first step in the second functional, once it is predicted to gain under 4 meV more in the first or 8 meV in the second, and that gain is counted. One that runs out of steps may have up to 50 meV left. The size correction (after Kumagai and Oba) uses a static permittivity of 32 to 52 by axis. Of two sites it is on the one that is lowest at a charge of 0, by 0.18 eV in PBEsol. Its other charges were started only there, and on another site its levels may differ.", "VASP then ran HSE06 on six of the defect's structures and on the perfect cell, with the atoms held. Those are the states that were stable in r²SCAN or might become so, and the hybrid hasn't tested any other charge. The valence-band top is the perfect cell's highest level, moved by r²SCAN's step from its k-point to the true top, and the gap of 5.1 eV is HSE06's by our DFT code. These values leave out spin–orbit coupling, which narrows the ground state's gap by 0.14 eV.", "As the Fermi level rises through the gap, the defect's charge goes from +2 to 0, then −1, then −2. (+2/0) lies 0.95 eV above the valence-band top and 4.14 eV below the conduction-band bottom. It takes more than one electron at once (negative U), and there the charge +1 lies 0.39 eV higher. (0/−1) lies 3.96 eV above the valence-band top and 1.14 eV below the conduction-band bottom. (−1/−2) lies 4.00 eV above the valence-band top and 1.09 eV below the conduction-band bottom.", "Counting from the valence-band top, the study from r²SCAN's energies, in the same gap, has (+2/0) at 0.88 eV; (0/−1) at 3.93 eV; (−1/−2) at 3.99 eV.", "At a charge of 0, it has 8 O at 2.26 to 3.12 Å, where Ba had 12 O at 2.91 to 2.94 Å (of which 4 O are now 3.20 to 3.39 Å away), and lies 0.4 Å off the site. At a charge of −1, with one unpaired electron and 63% of the atoms' spin on one Cd, it has 12 O at 2.71 to 3.23 Å, where Ba had 12 O at 2.91 to 2.94 Å. At a charge of −2, it has 12 O at 3.04 to 3.12 Å, 2 Cd at 3.53 Å and 6 Ta at 3.60 Å, where Ba had 12 O at 2.91 to 2.94 Å, 6 Ta at 3.61 Å and 2 Cd at 3.64 Å. At a charge of +2, it has 8 O at 2.29 to 3.06 Å, where Ba had 12 O at 2.91 to 2.94 Å (of which 4 O are now 3.22 to 3.46 Å away), and lies 0.5 Å off the site, and one O atom has moved 1.5 Å towards the defect's site, and two O have formed a bond of 1.51 Å.", "At a charge of +2, HSE06 leaves a force of 0.9 eV/Å, net of any in the perfect cell, on an atom, so that state might gain up to some tenths of an eV by relaxing.", "The charge −1 is stable by only 0.02 eV, which is within this method's error, so it may not be stable at all. In the study in r²SCAN, but for the move of the valence-band top to HSE06's, the last hole at a charge of +2 is bound hardly more deeply, if at all, than one that traps itself in the perfect crystal, which gains 0.72 eV with its self-interaction avoided. So it may belong or pass to the host, and that charge may not be stable. In such a compound of Ta, HSE06's gap may be too wide as well as too narrow, and the levels' depths err with it."], "on_the_method": {"known_error": "This sort of defect wasn't checked systematically, but donors' levels deeper than 0.1 eV were 0.3 eV from measured ones on average, and anion vacancies' 0.5 eV."}}, "run_times": {"this_property": ["Our DFT code, r²SCAN single point (15 atoms, 4×4×4 k-mesh): 4 s on 4 vCPUs (AMD EPYC 9R45).", "Our DFT code, HSE06 single point with band energies (15 atoms, 36 k-points, bands at 3 k-points): 76 s on 16 vCPUs (Intel Xeon).", "Our DFT code, r²SCAN single point with band energies (15 atoms, 100 k-points, bands at 4 k-points): 16 s on 4 vCPUs (Intel Xeon).", "Our DFT code, r²SCAN DFPT Γ-point phonons, permittivity and Born charges with their ground state (15 atoms, 4×4×4 k-mesh, further k-points of its own for the field's response): 34 s on 16 vCPUs (AMD EPYC).", "pydefect, finite-size charge corrections, 31 runs: 1 to 4 s each on 4 vCPUs, summing to 69 s.", "Its runs, timed or not, include those on the perfect crystal, and the semilocal search for the defect's structures."]}}